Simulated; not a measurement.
{"formula": "Cu2CdSnSe3S", "space_group": "Cm", "property": "lattice thermal conductivity", "of": {"temperature_K": 300}, "method": {"name": "the phonons' Boltzmann equation with three-phonon, four-phonon and isotope scattering but none by electrons, and wave-like tunnelling between branches, on forces from r²SCAN", "program": "The DFT code, phono3py 4.13 and FourPhonon 1.3, with our own scripts for the force constants", "known_error": "In our test of r²SCAN near 300 K on 44 crystals that are bonded in three dimensions, it lay typically 13% above single crystals' measured values and 50% above polycrystals', and one in ten was off by a factor of 2. None of those was a metal or a magnet, or held hydrogen."}, "notes": ["Se and S are ordered here on sites with like surroundings, over which a real sample may mix them at random. The conductivity is the ordered model's. Scattering by disorder is left out, so the disordered alloy's may be several times lower, above all where it mixes unlike masses.", "The conductivity is a mean over directions, for the perfect lattice as it is at 0 K, whether or not that survives to this temperature.", "The force constants were fitted to the forces in 178 randomly displaced supercells, without the long-range forces of Born charges, which need a gap.", "In r²SCAN the crystal has no gap, or one of under 0.1 eV. Heat that electrons carry, which is most of a good metal's, is left out, and so is their scattering of phonons. In our test, InAs, InSb and black phosphorus, whose calculated gaps are under 0.1 eV, came within 13% of their measured conductivities. Cu, TiC and θ-TaN came within 15% of the lattice's part in published calculations that have that scattering, but W was 4 times as high. Al was about 2 to 3.5 times as high as published even without it. TiN, HfN, TaC and NbC, which were checked for their high values, were 4 to 9 times as high as published lattice parts.", "The strongest bonds set the cubic forces' share, which says little of a loosely held atom.", "The carriers' medians are weighted by the heat that each mode carries, and that of the free path needn't be the product of the other two. These medians follow whichever modes still carry the heat, so more scattering can raise them.", "Branches are counted from the lowest at each wavevector.", "The phonons' mesh has 1,458 wavevectors, and a listed mode's share of the heat is that of all its equivalent wavevectors together. The modes nearest Γ also stand for the longer waves that the mesh misses, so their shares, and those of the lowest frequencies, depend on the mesh. The four-phonon rates are sampled at random, so the lifetime and share of a mode that is scattered mostly that way can be far off.", "Tunnelling between branches is in the conductivity, and is left out of the shares of the heat and of the medians.", "An element's sites are numbered in the order in which the structure lists them.", "The heat capacity and the diffusivity too are the vibrations' alone.", "The supercells' electrons are smeared by 0.2 eV, which weakens any anomaly that comes from the Fermi surface.", "Wavevectors q are in the reciprocal axes of the conventional cell. After ≡ comes the shortest equivalent one.", "The values leave out spin–orbit coupling.", "The remaining notes are on the crystal's structure and ground state.", "r²SCAN puts Cu's and Ag's filled d levels too high, so such a compound's gap is typically 0.6 to 1.1 eV too narrow, and can close."], "values": {"conductivity_W_per_m_K": 4.9, "conductivity_by_axis_W_per_m_K": {"a": 5.4, "b": 4.8, "c": 4.9}, "principal_conductivities_W_per_m_K": [4.5, 4.8, 5.4], "isotopically_pure_conductivity_W_per_m_K": 4.9, "conductivity_in_100_nm_grains_W_per_m_K": 2.0, "conductivity_by_axis_within_one_100_nm_grain_W_per_m_K": {"a": 2.2, "b": 2.1, "c": 1.9}, "frequency_below_which_heat_is_carried_in_100_nm_grains_cm-1": {"50%": 36, "90%": 82}, "percent_of_heat_by_the_lowest_three_branches_in_100_nm_grains": 75, "lattice_thermal_diffusivity_mm2_per_s": 3.0, "isochoric_heat_capacity_MJ_per_m3_K": 1.66, "heat_carriers": {"median_free_path_nm": 220, "median_speed_km_per_s": 2.1, "median_lifetime_ps": 87, "percent_of_heat_capacity_that_carries_half_the_heat": 0.31}, "frequency_below_which_heat_is_carried_cm-1": {"50%": 25, "90%": 56}, "percent_of_heat_by_frequency_cm-1": {"0 to 20": 30, "20 to 30": 35, "30 to 40": 17, "40 to 50": 7, "50 to 60": 2, "60 to 70": 3, "70 to 80": 2, "over 80": 4}, "percent_of_heat_by_branch": {"1": 36, "2": 29, "3": 24, "4": 1, "5": 1, "6": 2, "7 to 24": 7}, "modes_that_carry_the_most_heat": [{"branch": 3, "at": "q = (1/9, 0, −1/9)", "equivalent_wavevectors": 2, "frequency_cm-1": 24, "speed_km_per_s": 4.3, "lifetime_ps": 180, "percent_of_heat": 4.0}, {"branch": 3, "at": "q = (1/9, 0, 0)", "equivalent_wavevectors": 2, "frequency_cm-1": 24, "speed_km_per_s": 4.3, "lifetime_ps": 160, "percent_of_heat": 3.6}, {"branch": 3, "at": "q = (0, 0, 1/9)", "equivalent_wavevectors": 2, "frequency_cm-1": 25, "speed_km_per_s": 3.7, "lifetime_ps": 160, "percent_of_heat": 2.8}, {"branch": 3, "at": "q = (0, 1/9, 0)", "equivalent_wavevectors": 2, "frequency_cm-1": 19, "speed_km_per_s": 4.2, "lifetime_ps": 160, "percent_of_heat": 2.8}, {"branch": 3, "at": "q = (1/9, 1/9, 0)", "equivalent_wavevectors": 4, "frequency_cm-1": 29, "speed_km_per_s": 4.0, "lifetime_ps": 89, "percent_of_heat": 2.7}, {"branch": 1, "at": "q = (1/9, 1/9, 0)", "equivalent_wavevectors": 4, "frequency_cm-1": 13, "speed_km_per_s": 2.2, "lifetime_ps": 260, "percent_of_heat": 2.5}, {"branch": 3, "at": "q = (1/9, 1/9, −1/9)", "equivalent_wavevectors": 4, "frequency_cm-1": 29, "speed_km_per_s": 3.9, "lifetime_ps": 72, "percent_of_heat": 2.1}, {"branch": 1, "at": "q = (1/9, 1/9, −1/9)", "equivalent_wavevectors": 4, "frequency_cm-1": 13, "speed_km_per_s": 2.2, "lifetime_ps": 220, "percent_of_heat": 2.1}], "heat_capacity_weighted_anharmonic_linewidth_percent_of_frequency": 3.9, "cubic_forces_at_classical_thermal_displacements_percent_of_harmonic": 23, "four_phonon_percent_of_heat_carrying_phonons_scattering": 18, "tunnelling_percent_of_conductivity": 2}, "structure": {"cell": {"a": 8.172, "b": 8.185, "c": 6.962, "beta": 125.59}, "sites": [["Cu", "4b", 0, 0.2357, 0], ["Cd", "2a", 0.4854, 0, 0.4789], ["Sn", "2a", 0.9977, 0, 0.4849], ["Se", "2a", 0.6104, 0, 0.2018], ["Se", "4b", 0.1355, 0.2452, 0.7686], ["S", "2a", 0.0995, 0, 0.2129]], "relaxed_in": "r²SCAN", "starting_structure": "a calculated one from the Open Quantum Materials Database"}, "ground_state": {"method": "r²SCAN", "program": "dft", "energy_above_hull_meV_per_atom": 13, "magnetic_order": "none"}, "notes_on_the_results": {"notes": ["The direction of the lowest principal value lies 5° from the normal to a and b.", "The conductivity would be 23% higher without four-phonon scattering, and unchanged in the relaxation-time approximation.", "Our own correction for the longest sound waves, which phono3py's mesh samples poorly, gives 17% of the conductivity.", "The grains' walls are taken to scatter every phonon. The conductivity in grains includes 0.10 W/(m K) of tunnelling, which was calculated again with the walls' scattering added to the modes' widths. The values by axis within one grain include tunnelling.", "By the fitted force constants, the lowest optical mode at Γ is 51 cm⁻¹, moving the atoms mostly along a, with 33% of its kinetic energy on Cd, 30% on Cu and 28% on Se (20% on Se2); and the lowest mode of the waves that double the cell, at the zone-boundary point q = (1, 0, 0) ≡ (0, 1, 0), is 40 cm⁻¹, moving the atoms mostly along b, with 42% of its kinetic energy on Cd, 34% on Se (33% on Se2) and 24% on Sn. Under 40 cm⁻¹ the fit can be off by tens of cm⁻¹, and can hide a weak instability. A mode can be low because its atoms are heavy, so these shares needn't show which atom is held most loosely.", "A separate calculation of its harmonic spectrum, by frozen waves, found no imaginary mode at its own wavevectors."]}, "run_times": {"this_property": ["Drawing of randomly displaced supercells: 1 s on 4 vCPUs (Intel Xeon).", "r²SCAN single point, 182 runs: from 13 s (24 atoms, 40 k-points) to 84 s (40 atoms, 60 k-points) on 16 vCPUs (AMD EPYC), summing to 1.7 h.", "phono3py and FourPhonon, phonon Boltzmann transport with three-phonon scattering and randomly sampled four-phonon processes, after a fit of force constants to given forces (8 atoms, 1,458 three-phonon q-points): 5.2 min on 16 vCPUs (AMD EPYC).", "Together these used 29 vCPU-hours."]}}